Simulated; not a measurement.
{"formula": "Sr2MgGe2O7", "space_group": "P-42_1m", "property": "second-order optical susceptibility", "method": {"name": "r²SCAN perturbation theory to third order, for the electrons at low frequency with the ions held", "program": "The DFT code, with our own scripts for the figures over directions", "known_error": "In our tests on 17 crystals with gaps over 1.5 eV in r²SCAN, a main entry was typically 15% from the one measured with infrared light and at worst 3 times it, in NaNO₂, and small entries were far rougher."}, "notes": ["The response has local fields but no excitons, and keeps r²SCAN's own gap, which is about 4.4 eV on its k-mesh, though a mesh can miss the band edges.", "d is half of χ⁽²⁾, in Voigt's notation with x, y and z along a, b and c. Symmetry, and Kleinman's at low frequency, gives the entries that aren't listed, and all change sign in the inverted crystal.", "A powder's d is Kurtz and Perry's root mean square over orientations, which ignores phase matching. The largest d is a size, without its sign.", "Miller's ratio is the powder's d over the cube of the mean linear susceptibility.", "The remaining notes are on the crystal's structure and ground state.", "The gap in r²SCAN is typically 20 to 30% too narrow, by our tests."], "values": {"powder_d_pm_per_V": 0.13, "largest_d_with_pump_and_harmonic_polarised_alike_pm_per_V": 0.18, "light_polarised_for_that_d": "at θ = 55° from z and φ = 45° from x", "d_pm_per_V": {"d14": 0.16}, "refractive_indices_for_light_polarised": {"across c": 1.696, "along c": 1.722}, "miller_ratio_pm_per_V": 0.019}, "structure": {"cell": {"a": 8.175, "c": 5.318}, "sites": [["Sr", "4e", 0.1652, 0.6652, 0.4917], ["Mg", "2a", 0, 0, 0], ["Ge", "4e", 0.3572, 0.8572, 0.0505], ["O", "2c", 0, 0.5, 0.817], ["O", "4e", 0.3615, 0.8615, 0.7261], ["O", "8f", 0.0816, 0.1783, 0.7949]], "relaxed_in": "r²SCAN", "starting_structure": "a calculated one from the Materials Project"}, "ground_state": {"method": "r²SCAN", "program": "dft", "energy_above_hull_meV_per_atom": 0, "magnetic_order": "none"}, "run_times": {"this_property": ["r²SCAN DFPT Raman tensors and χ⁽²⁾ with their ground state (24 atoms, 12 k-points, 45-point k-mesh for the density and further k-points of its own for the field's response): 81 s on 16 vCPUs (AMD EPYC)."]}}